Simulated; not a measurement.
{"formula": "Sm2MnTiO6", "space_group": "P2_1/c", "property": "magnetic ordering temperature, exchange couplings and magnons", "method": {"name": "r²SCAN+U (U = 1.7 eV on Mn and 1.4 eV on Ti) fit to collinear orders' energies, with a classical Monte Carlo", "program": "Our DFT code and UppASD 6.0.2", "known_error": "On oxides and fluorides with a U it was mostly too low, and came within a quarter of the measured ordering temperature for 7 of 9 in our first test but only 1 of 11 in a second, where it gave 0.1 to 2 times the measured one, and it was far too high for a ferromagnetic iodide."}, "notes": ["These values belong to the calculated collinear order, which may well not be the real one, and another order would have others.", "The couplings are from the energies of collinear orders, with the relaxed crystal held. 17 runs were made, in cells of up to 40 atoms. The k-meshes have 18 to 36 points.", "The model leaves out anisotropy, which can hold a collinear order against a small gain.", "The Curie–Weiss temperature is much rougher than an ordering temperature, and can have the wrong sign where couplings compete.", "A coupling's neighbours are the number of such pairs that an atom of its first site has, on average.", "With the same couplings, quantum spins S would have mean-field and Curie–Weiss temperatures (S + 1)/S times as large as these classical ones.", "With a U the couplings and magnons may still be too strong. Classical spins order too low, which can hide that in the temperature.", "The remaining notes are on the crystal's structure and ground state.", "Sm is calculated as trivalent, with its 4f electrons held in the core, so their moment and levels are left out. Its PAW file is pslibrary's, regenerated with an added f projector that was set by agreement with VASP.", "Sm's empty 4f level may really lie below the conduction band, and narrow the gap.", "In our tests on oxides of divalent Mn or Ni, the gap in r²SCAN with a U was mostly too narrow, by up to 1.8 eV.", "r²SCAN+U can choose the wrong magnetic order, or give one to a crystal that really has none."], "caution": "Some of these results are doubtful; see the notes after them.", "values": {"neel_temperature_without_4f_moments_K": null, "mean_field_temperature_without_4f_moments_K": null, "curie_weiss_temperature_without_4f_moments_K": -15, "model_keeps_the_order": false, "magnon_bandwidth_meV": null, "mean_spins_with_what_they_induce_μB": {"Mn": 5.0}, "chief_couplings": [{"pair": "Mn–Mn", "distance_Å": 5.43, "neighbours": 2, "spins": "parallel", "J_meV": 0.02}, {"pair": "Mn–Mn", "distance_Å": 5.54, "neighbours": 4, "spins": "half opposed", "J_meV": -0.14}, {"pair": "Mn–Mn", "distance_Å": 5.57, "neighbours": 4, "spins": "half opposed", "J_meV": -0.16}, {"pair": "Mn–Mn", "distance_Å": 5.74, "neighbours": 2, "spins": "opposed", "J_meV": -0.38}, {"pair": "Mn–Mn", "distance_Å": 7.81, "neighbours": 2, "spins": "parallel", "J_meV": -0.31}, {"pair": "Mn–Mn", "distance_Å": 7.9, "neighbours": 2, "spins": "opposed", "J_meV": -0.72}]}, "structure": {"cell": {"a": 5.429, "b": 5.737, "c": 9.486, "beta": 124.56}, "sites": [["Sm", "4e", 0.2307, 0.0645, 0.7482], ["Mn", "2a", 0, 0, 0], ["Ti", "2d", 0.5, 0, 0.5], ["O", "4e", 0.1539, 0.1846, 0.447], ["O", "4e", 0.2577, 0.7108, 0.4389], ["O", "4e", 0.3722, 0.0416, 0.2617]], "relaxed_in": "r²SCAN+U (U = 1.7 eV on Mn and 1.4 eV on Ti)", "starting_structure": "a measured one from the Crystallography Open Database"}, "ground_state": {"method": "r²SCAN+U", "program": "our DFT code", "energy_above_hull_meV_per_atom": 0, "magnetic_order_without_4f_moments": "antiferromagnetic"}, "notes_on_the_results": {"notes": ["They are fitted to E = −Σ J e·e over pairs of unit vectors, so a positive J favours parallel spins. There are 6 couplings, out to 7.9 Å, which take in those of longer bonds. The fit misses the energies by 0.01 meV per spin, where those energies span 3.4 meV per spin. The 4f spins of Sm are left out, since those electrons are held in the core. So these results are for the other spins alone. In the real crystal the 4f spins couple to those, which can change the order, its temperature and its magnons, most where the other spins' own couplings are weak. One of the orders lies 0.61 meV per spin below the calculated order.", "All of one atom's couplings add up to: Mn +1.63 meV. In such a sum each counts as positive where it favours this order. In the model, parallel spins lie 2.8 meV per spin above this order, with the structure held.", "Cooled in UppASD, the model ends in another collinear order, 0.63 meV per spin below this order. That gain is 43.5% of the cooled state's energy. In that state the Mn–Mn pairs at 5.57 Å that are opposed in this order have a mean cosine of 0.00, and the Mn–Mn pairs at 7.81 Å that are parallel in this order have a mean cosine of −1.00.", "In a classical Monte Carlo (UppASD) the cooled state orders at 7.7 K, against 11 K in mean field. Since that state isn't the collinear order that was calculated, neither of its temperatures is given as a value."]}, "run_times": {"this_property": ["Our DFT code, r²SCAN+U single point, 16 runs (spin-polarised): from 8 s (40 atoms, 18 k-points) to 35 s (40 atoms, 3×3×3 k-mesh) on 16 vCPUs (AMD EPYC), summing to 5.4 min.", "Our DFT code, r²SCAN+U single point (20 atoms, 36 k-points, spin-polarised): 17 s on 4 vCPUs (AMD EPYC).", "UppASD, classical Heisenberg Monte Carlo temperature scan with the model's ground state (4 spins and 32 couplings per cell, supercells of some thousands of spins): 39 s on 16 vCPUs (AMD EPYC).", "Together these used 98 vCPU-minutes."]}}